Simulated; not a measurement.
{"formula": "HoVO4", "space_group": "I4_1/amd", "property": "the elastic constants, and the bulk, shear and Young's moduli", "method": {"name": "small strains, starting from the crystal as relaxed in SCAN", "program": "VASP 6.6.1", "run_in": "SCAN", "as_run": ["VASP strained the relaxed crystal, in SCAN."], "in_general": "The cell is strained slightly along each independent direction, its atoms are relaxed, and the elastic constants are read from the stresses, in the ground state's own method and magnetic order. The moduli are Hill's means for a dense polycrystal at 0 K. They say how a perfect crystal gives at first, and nothing of when it yields or breaks. Our DFT code, VASP or ABINIT gives the forces and stresses, and our own scripts fit the constants to them. Outside our DFT code they also relax the atoms, and they correct VASP's stress for its cutoff.", "caveats": ["Our PAW files hold the 4f electrons of Ho in the core, as those of a trivalent ion, so its 4f moments and levels are left out unless a method treats that shell by name."]}, "notes": ["VASP strained the relaxed crystal, in SCAN."], "caution": "Some of these results are doubtful; see the notes after them.", "structure": {"origin_choice": 2, "cell": {"a": 7.058, "c": 6.243}, "sites": [["Ho", "4a", 0, 0.75, 0.125], ["V", "4b", 0, 0.25, 0.375], ["O", "16h", 0, 0.0645, 0.2005]], "relaxed_in": "SCAN", "starting_structure": "a measured one from the Crystallography Open Database"}, "values": {"bulk_modulus_in_GPa": 149, "shear_modulus_in_GPa": 54, "Young's_modulus_in_GPa": 144}, "notes_on_the_results": {"notes": ["Elastic constants in GPa (atoms relaxed under strains of about 1%, x along a and y in the plane of a and b): C₁₁ = 264, C₁₂ = 56.3, C₁₃ = 97.0, C₃₃ = 329, C₄₄ = 48.8, C₆₆ = 18.9.", "A polycrystal, by Hill's mean: bulk modulus 149 GPa, shear modulus 53.8 GPa, Young's modulus 144 GPa, Poisson's ratio 0.34. The crystal is so anisotropic that the mean is only a rough guide, since Reuss's and Voigt's bounds put the shear modulus between 43.9 and 63.7 GPa."]}, "run_times": {"this_calculation": ["The learned potential PET-OMat, finite-difference Hessian to precondition DFT's relaxation, 4 runs (12 atoms): 11 to 13 s each on 4 vCPUs (AMD EPYC), summing to 47 s.", "VASP, SCAN relaxation in a fixed cell for the elastic constants, 4 runs (12 atoms, 5×5×5 k-mesh): from 8.4 min (4 steps) to 12 min (5 steps) on 16 vCPUs (AMD EPYC), summing to 43 min.", "Together these used 12 vCPU-hours."]}}